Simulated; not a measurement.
{"formula": "Ba3InAlSi2", "space_group": "Imm2", "property": "Bader charges", "method": {"name": "r²SCAN, with Bader's analysis of the density", "program": "our DFT code", "known_error": "In our tests on over 100 crystals, our DFT code's and VASP's mean charges of an element differed by 0.01 e in the median, and by about 0.3 e at most, in perchlorates, where our DFT code's match a calculation with all the electrons."}, "notes": ["Sites are numbered by element in the order of the structure's list, and are given only where an element's atoms differ by 0.05 e or more.", "A Bader charge is not an oxidation state: in a salt it's usually smaller, and in an alloy it also counts how the atoms share the space.", "Our own script averages the atoms' charges, and gives any maximum of the density on a bond between two like atoms of a non-metal or metalloid to those atoms.", "Electrons between the atoms, as in an electride, count as an atom's unless the density has a maximum there."], "values": {"mean_charges_e": {"Ba": 1.18, "In": -0.75, "Al": 0.73, "Si": -1.76}, "charges_of_unlike_sites_e": {"Si1": -2.16, "Si2": -1.36}, "mean_basin_volumes_Å3": {"Ba": 31.5, "In": 33.3, "Al": 19.2, "Si": 41.4}}, "structure": {"cell": {"a": 4.387, "b": 5.163, "c": 20.283}, "sites": [["Ba", "2a", 0, 0, 0], ["Ba", "2a", 0, 0, 0.3703], ["Ba", "2b", 0, 0.5, 0.6828], ["In", "2b", 0, 0.5, 0.2485], ["Al", "2b", 0, 0.5, 0.116], ["Si", "2a", 0, 0, 0.5507], ["Si", "2a", 0, 0, 0.8242]], "relaxed_in": "r²SCAN", "starting_structure": "a calculated one from the Open Quantum Materials Database"}, "ground_state": {"method": "r²SCAN", "program": "our DFT code", "energy_above_hull_meV_per_atom": 31, "magnetic_order": "none"}, "run_times": {"this_property": ["Our DFT code, r²SCAN single point with Bader charges (7 atoms, 400 k-points): 31 s on 4 vCPUs (AMD EPYC)."]}}